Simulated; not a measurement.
{"formula": "KZn4P3", "space_group": "R-3m", "property": "point defect", "of": {"defect": "Li on Zn's site", "site": ["Zn", "6c", 0, 0, 0.1964]}, "method": {"name": "r²SCAN supercell at one k-point, searched from several starting structures in PBEsol, corrected for its size, and set against HSE06's band edges", "program": "VASP 6.6.1, with our DFT code for the band edges and the permittivity, and pydefect 0.10.1 for the correction", "known_error": "Twenty-four acceptors' levels were 0.26 eV from measured ones on average, and mostly too deep; formation energies were 0.5 eV off for Schottky and Frenkel pairs, nearly all in halides, and a like calculation of neutral oxygen vacancies was 0.8 eV off."}, "notes": ["Charges from +1 to −1 were calculated, in a supercell of 56 atoms whose images lie 10.6 Å apart. There, at one mean-value k-point, away from Γ, VASP relaxed eleven defect structures with PBEsol, and then, with r²SCAN, the best at each charge that the defect held. A relaxation stops, often at its first step in the second functional, once it is predicted to gain under 4 meV more in the first or 8 meV in the second, and that gain is counted. One that runs out of steps may have up to 50 meV left. The size correction (after Kumagai and Oba) uses a static permittivity of 18 to 29 by axis. Of two sites it is on the one that is lowest at a charge of −1, by 0.92 eV in PBEsol. Its other charges were started only there, and on another site its levels may differ.", "Only the nearest neighbours are listed, so longer bonds may be left out."], "caution": "The crystal's structure or ground state is in some doubt; see the notes after the results.", "values": {"host_band_gap_eV": 1.2, "stable_charges": [0, -1], "transition_levels": [{"charges": "0/-1", "above_valence_band_eV": 0.01, "below_conduction_band_eV": 1.19, "kind": "shallow acceptor"}], "formation_energy_with_fermi_level_at_valence_band_top_eV": {"+1": 1.04, "0": 0.4, "-1": 0.41}, "formation_energy_with_fermi_level_in_mid_gap_eV": -0.18, "growth_for_these_energies": {"favours_the_defect": "most", "chemical_potentials_from_elements_at_0_K_eV": {"Li": -1.34, "Zn": -0.26}, "in_equilibrium_with": ["solid ZnP₂ from the Materials Project", "solid KZnP from the Materials Project", "solid LiZnP from the Materials Project"]}}, "structure": {"cell": {"a": 4.015, "c": 34.23}, "sites": [["K", "3a", 0, 0, 0], ["Zn", "6c", 0, 0, 0.1964], ["Zn", "6c", 0, 0, 0.4134], ["P", "3b", 0, 0, 0.5], ["P", "6c", 0, 0, 0.265]], "relaxed_in": "r²SCAN", "starting_structure": "a measured one from the Crystallography Open Database"}, "ground_state": {"method": "r²SCAN", "program": "our DFT code", "energy_above_hull_meV_per_atom": 0, "magnetic_order": "none"}, "notes_on_the_results": {"notes": ["Aligned by the mean electrostatic potential, HSE06's valence-band top lies 0.28 eV below r²SCAN's, and its conduction-band bottom 0.18 eV above r²SCAN's, whose gap is 0.73 eV with the supercell's settings. Unless it is said below, a deep level stays put while those edges move, so its depth changes by that edge's shift.", "The level (0/−1) is shallow: no deeper state of its hole was found by a search that began in PBEsol, and a hydrogen-like model with a calculated band mass of 0.47 free-electron masses binds it by roughly 0.011 eV. No positive state was found to be stable in the gap (though the crossing (+1/−1) lies only 0.31 eV inside the valence band).", "At a charge of −1, it has 4 P at 2.43 to 2.58 Å and 4 Zn at 2.91 to 2.96 Å, where Zn had 4 P at 2.35 to 2.53 Å and 4 Zn at 3.03 to 3.08 Å.", "At a charge of +1 it or the atoms near it can rearrange, but the best such structure that was found misses being stable by 0.64 eV where it comes nearest: it has 4 P at 2.33 to 2.40 Å and 2 Zn at 2.56 to 2.83 Å, where Zn had 4 P at 2.35 to 2.53 Å, and lies 0.8 Å off the site, and 2 P atoms have moved 0.8 to 0.9 Å towards the defect's site, and two P have formed a bond of 2.34 Å.", "With the Fermi level less than 0.78 eV below the conduction-band bottom its energy is below zero, so it would form until it had pushed the Fermi level back.", "The remaining notes are on the crystal's structure and ground state.", "Learned potentials relaxed some other structures of this formula and put them higher, and DFT didn't calculate them, so one may still be lower.", "At its size, the gap in r²SCAN is typically 20 to 40% too narrow, by our tests, and can be under half the real one."]}, "run_times": {"this_property": ["Our DFT code, r²SCAN single point (8 atoms, 100 k-points): 7 s on 4 vCPUs (Intel Xeon).", "Our DFT code, HSE06 single point with band energies (8 atoms, 98 k-points, bands at 1 k-point): 18 s on 16 vCPUs (AMD EPYC).", "Our DFT code, r²SCAN single point with band energies (8 atoms, 98 k-points, bands at 4 k-points): 7 s on 4 vCPUs (Intel Xeon).", "Our DFT code, r²SCAN DFPT Γ-point phonons, permittivity and Born charges with their ground state (8 atoms, 169 k-points, 512-point k-mesh for the density and further k-points of its own for the field's response): 2.1 min on 16 vCPUs (Intel Xeon).", "pydefect, finite-size charge corrections, 10 runs: 2 to 3 s each on 4 vCPUs (AMD EPYC), summing to 21 s.", "Its runs, timed or not, include those on the perfect crystal, and any on an element, but not those behind its hull of competing phases."]}}